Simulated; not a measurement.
{"formula": "Ga5As3S3", "space_group": "Pmm2", "property": "point defect", "of": {"defect": "Si on Ga's site", "site": ["Ga", "2g", 0, 0.3454, 0.0274]}, "method": {"name": "r²SCAN supercell at one k-point, searched from several starting structures in PBEsol, corrected for its size, and set against HSE06's band edges", "program": "VASP 6.6.1, with our DFT code for the band edges and the permittivity, and pydefect 0.10.1 for the correction"}, "notes": ["Only the nearest neighbours are listed, so longer bonds may be left out.", "The remaining notes are on the crystal's structure and ground state.", "The gap in r²SCAN is typically 20 to 30% too narrow, by our tests."], "caution": "Some of these results are doubtful; see the notes after them.", "values": {"host_band_gap_eV": 1.71, "stable_charges": null, "transition_levels": [{"charges": "+1/0", "above_valence_band_eV": null, "below_conduction_band_eV": null}, {"charges": "0/-1", "above_valence_band_eV": null, "below_conduction_band_eV": null}], "formation_energy_with_fermi_level_at_valence_band_top_eV": {"+1": -0.11, "0": null, "-1": 2.98}, "formation_energy_with_fermi_level_in_mid_gap_eV": null, "growth_for_these_energies": {"favours_the_defect": "most", "chemical_potentials_from_elements_at_0_K_eV": {"Si": -0.37, "Ga": -0.6}, "in_equilibrium_with": ["the phases into which the crystal would decompose, in its place", "solid Ga₂S₃ from the Materials Project", "solid GaS from the Materials Project", "solid SiS₂ from the Materials Project"]}, "unpaired_electrons": {"+1": 0, "0": 1, "-1": 0}}, "structure": {"cell": {"a": 3.884, "b": 11.606, "c": 5.577}, "sites": [["Ga", "1a", 0, 0, 0], ["Ga", "2g", 0, 0.3454, 0.0274], ["Ga", "2h", 0.5, 0.1748, 0.5042], ["As", "1c", 0.5, 0, 0.2597], ["As", "2g", 0, 0.1767, 0.7627], ["S", "1b", 0, 0.5, 0.7964], ["S", "2h", 0.5, 0.3401, 0.2738]], "relaxed_in": "r²SCAN", "starting_structure": "a calculated one, made by putting other elements into a structure from the Materials Project or the Crystallography Open Database and relaxing it with the learned potential PET-OMat"}, "ground_state": {"method": "r²SCAN", "program": "our DFT code", "energy_above_hull_meV_per_atom": 20, "magnetic_order": "none"}, "notes_on_the_results": {"notes": ["Charges from +1 to −1 were calculated, in a supercell of 55 atoms whose images lie 9.6 Å apart. There, at one mean-value k-point, away from Γ, VASP relaxed 13 defect structures with PBEsol, and then, with r²SCAN, the best at each charge that the defect held. A relaxation stops, often at its first step in the second functional, once it is predicted to gain under 4 meV more in the first or 8 meV in the second, and that gain is counted. One that runs out of steps may have up to 50 meV left. The size correction (after Kumagai and Oba) uses a static permittivity of 10.2 to 12.7 by axis. Of three sites it is on the one that is lowest at a charge of +1, by 0.11 and 0.15 eV in PBEsol. Its other charges were started only there, and on another site its levels may differ.", "Aligned by the mean electrostatic potential, HSE06's valence-band top lies 0.19 eV below r²SCAN's, and its conduction-band bottom 0.23 eV above r²SCAN's, whose gap is 1.29 eV with the supercell's settings. Unless it is said below, a deep level stays put while those edges move, so its depth changes by that edge's shift.", "At a charge of +1, it has 3 S at 2.07 to 2.21 Å and 1 As at 2.39 Å, where Ga had 3 S at 2.21 to 2.38 Å and 1 As at 2.45 Å. At a charge of −1, it has 3 S at 2.19 to 2.44 Å and 1 As at 2.57 Å, where Ga had 3 S at 2.21 to 2.38 Å and 1 As at 2.45 Å, and lies 0.6 Å off the site. At a charge of 0 the defect has the localised electron. 27% of its orbital is on one Si, with 26% in all on two S and 15% in all on two Ga nearby. The Si's 3 bonds to S, of 2.07 to 2.21 Å, lengthen by between 0.05 and 0.13 Å, and its bond to As, of 2.39 Å, lengthens by 0.06 Å.", "These energies put the crystal 20 meV per atom above its competing phases of other formulas, which is within the functional's error, so it is taken as level with them, which narrows the chemical potentials' range or fixes them.", "The following capture's numbers are only for information, and aren't settled, since the energy of one of its two charges isn't. At a charge of 0 the defect can capture a hole from the valence-band top, which frees 1.46 eV. The atoms then move, by 3.7 amu^½ Å in mass-weighted distance, and give 0.71 eV to phonons, so the emission peaks at 0.75 eV. Of that relaxation, 0.08 eV is the correction for the cell's size, mostly for the ions' polarisation beyond it. The motion and its forces are only those within the cell. By the forces that set off that motion, the phonons' mean energy is 33 meV, and so the Huang–Rhys factor is 22. That makes the band 0.36 eV wide at half its height in the cold, and 0.48 eV at 300 K. The two states' parabolas cross 0.20 eV up, which is the classical barrier to capture without light. Any error in HSE06's gap passes into these energies.", "At a charge of 0 the electron is loosely trapped. In our tests such ones came out up to 1.1 eV deeper than in HSE06, so that charge's energy and levels aren't settled. That charge may be the lowest in mid-gap, so the energy there isn't settled.", "These numbers aren't settled, and are only for information. The charges that came out stable are +1, 0 and −1. With the Fermi level at the valence-band top, the formation energy came out at 1.35 eV at a charge of 0. A localised carrier's energy is from an orbital of the distorted cell without it, and moves with its band edge from r²SCAN to HSE06. Counted from the valence-band top, the runs put the level (+1/0) at 1.46 eV and the level (0/−1) at 1.63 eV. In mid-gap the formation energy came out at 0.75 eV.", "With the Fermi level less than 0.11 eV above the valence-band top its energy is below zero, so it would form until it had pushed the Fermi level back."], "on_the_method": {"known_error": "Twenty donors' levels were 0.15 eV from measured ones on average, but the seven deeper than 0.1 eV were 0.4 off and the worst 1.4; formation energies were 0.5 eV off for Schottky and Frenkel pairs, nearly all in halides, and a like calculation of neutral oxygen vacancies was 0.8 eV off."}}, "run_times": {"this_property": ["Our DFT code, r²SCAN single point (11 atoms, 32 k-points): 12 s on 4 vCPUs (Intel Xeon).", "Our DFT code, HSE06 single point with band energies (11 atoms, 64 k-points, bands at 4 k-points): 1.8 min on 16 vCPUs (AMD EPYC).", "Our DFT code, r²SCAN single point with band energies (11 atoms, 72 k-points, bands at 4 k-points): 20 s on 4 vCPUs (Intel Xeon).", "Our DFT code, r²SCAN DFPT Γ-point phonons, permittivity and Born charges with their ground state (11 atoms, 100 k-points, further k-points of its own for the field's response): 2.2 min on 16 vCPUs (Intel Xeon).", "pydefect, finite-size charge corrections, 20 runs: 2 to 4 s each on 4 vCPUs (AMD EPYC), summing to 55 s.", "Its runs, timed or not, include those on the perfect crystal, and any on an element, but not those behind its hull of competing phases."]}}